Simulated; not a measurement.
{"formula": "Hf3O3N2", "space_group": "Cm", "property": "Raman spectrum", "method": {"name": "harmonic modes at Γ, from force constants, Born charges and Raman tensors by perturbation theory in r²SCAN, with Placzek's formula for a powder's areas at 532 nm and 300 K, off resonance", "program": "The DFT code, with our own scripts for the modes, their symmetries and their areas", "known_error": "In our tests on 40 insulators, half of 110 measured Raman lines were met within 1.4%, and nine in ten within 7%; the line of largest area was the one that is measured strongest in 8 of 10 crystals (whose spectra we took from memory), and no efficiency was set against a measured one."}, "notes": ["Strongest means of largest area. Widths aren't calculated, and a narrow line may stand taller.", "Only a few kinds of bond are examined in naming a mode's motion, so it may also stretch others.", "Stability away from Γ wasn't calculated.", "The values leave out spin–orbit coupling.", "The remaining notes are on the crystal's structure and ground state.", "The gap in r²SCAN is typically 20 to 30% too narrow, by our tests."], "caution": "Some of these results are doubtful; see the notes after them.", "structure": {"cell": {"a": 10.568, "b": 3.988, "c": 10.609, "beta": 90.64}, "sites": [["Hf", "2a", 0, 0, 0], ["Hf", "2a", 0.0063, 0, 0.3844], ["Hf", "2a", 0.055, 0, 0.6908], ["Hf", "2a", 0.6798, 0, 0.1912], ["Hf", "2a", 0.7188, 0, 0.4992], ["Hf", "2a", 0.7263, 0, 0.8844], ["O", "2a", 0.1095, 0, 0.1823], ["O", "2a", 0.5532, 0, 0.0202], ["O", "2a", 0.6149, 0, 0.6883], ["O", "2a", 0.8179, 0, 0.3276], ["O", "2a", 0.9054, 0, 0.8198], ["O", "2a", 0.9073, 0, 0.5551], ["N", "2a", 0.1588, 0, 0.8652], ["N", "2a", 0.1623, 0, 0.5205], ["N", "2a", 0.5637, 0, 0.3606], ["N", "2a", 0.8168, 0, 0.0552]], "relaxed_in": "r²SCAN", "starting_structure": "a calculated one from the Alexandria database"}, "values": {"lines_allowed_by_symmetry": 45, "strongest_line_cm-1": 681, "strongest_line_percent_of_area": 12, "strongest_line_efficiency_1e-9_per_cm_per_sr": 140, "total_efficiency_1e-9_per_cm_per_sr": 1100, "lines": [{"frequency_cm-1": 86, "symmetry": "A″", "area_percent_of_strongest": 1, "kinetic_energy_and_motion": "Hf 89%"}, {"frequency_cm-1": 87, "symmetry": "A′", "area_percent_of_strongest": 2, "kinetic_energy_and_motion": "Hf 90%"}, {"frequency_cm-1": 91, "symmetry": "A″", "area_percent_of_strongest": 3, "kinetic_energy_and_motion": "Hf 94%"}, {"frequency_cm-1": 103, "symmetry": "A′", "area_percent_of_strongest": 5, "kinetic_energy_and_motion": "Hf 94%"}, {"frequency_cm-1": 120, "symmetry": "A′", "area_percent_of_strongest": 9, "kinetic_energy_and_motion": "Hf 98%"}, {"frequency_cm-1": 124, "symmetry": "A″", "area_percent_of_strongest": 2, "kinetic_energy_and_motion": "Hf 96%"}, {"frequency_cm-1": 133, "symmetry": "A″", "area_percent_of_strongest": 30, "kinetic_energy_and_motion": "Hf 87%"}, {"frequency_cm-1": 140, "symmetry": "A′", "area_percent_of_strongest": 8, "kinetic_energy_and_motion": "Hf 93%"}, {"frequency_cm-1": 144, "symmetry": "A″", "area_percent_of_strongest": 90, "kinetic_energy_and_motion": "Hf 80%, O 19%"}, {"frequency_cm-1": 148, "symmetry": "A′", "area_percent_of_strongest": 18, "kinetic_energy_and_motion": "Hf 97%"}, {"frequency_cm-1": 166, "symmetry": "A″", "area_percent_of_strongest": 41, "kinetic_energy_and_motion": "O 60%, Hf 27%"}, {"frequency_cm-1": 171, "symmetry": "A′", "area_percent_of_strongest": 5, "kinetic_energy_and_motion": "Hf 94%"}, {"frequency_cm-1": 175, "symmetry": "A′", "area_percent_of_strongest": 5, "kinetic_energy_and_motion": "Hf 89%"}, {"frequency_cm-1": 200, "symmetry": "A″", "area_percent_of_strongest": 7, "kinetic_energy_and_motion": "O 82%"}, {"frequency_cm-1": 204, "symmetry": "A′", "area_percent_of_strongest": 7, "kinetic_energy_and_motion": "Hf 97%"}, {"frequency_cm-1": 220, "symmetry": "A′", "area_percent_of_strongest": 27, "kinetic_energy_and_motion": "Hf 97%"}, {"frequency_cm-1": 238, "symmetry": "A″", "area_percent_of_strongest": "<1", "kinetic_energy_and_motion": "O 83%"}, {"frequency_cm-1": 244, "symmetry": "A′", "area_percent_of_strongest": 36, "kinetic_energy_and_motion": "Hf 91%"}, {"frequency_cm-1": 270, "symmetry": "A″", "area_percent_of_strongest": 2, "kinetic_energy_and_motion": "N 60%, O 35%"}, {"frequency_cm-1": 276, "symmetry": "A′", "area_percent_of_strongest": 3, "kinetic_energy_and_motion": "O 68%, N 19%; stretches Hf–O"}, {"frequency_cm-1": 315, "symmetry": "A′", "area_percent_of_strongest": 4, "kinetic_energy_and_motion": "O 81%; stretches Hf–O"}, {"frequency_cm-1": 325, "symmetry": "A′", "area_percent_of_strongest": 4, "kinetic_energy_and_motion": "O 82%; stretches Hf–O"}, {"frequency_cm-1": 343, "symmetry": "A′", "area_percent_of_strongest": 13, "kinetic_energy_and_motion": "O 84%; stretches Hf–O"}, {"frequency_cm-1": 380, "symmetry": "A′", "area_percent_of_strongest": 5, "kinetic_energy_and_motion": "O 66%, N 26%; stretches Hf–O"}, {"frequency_cm-1": 399, "symmetry": "A′", "area_percent_of_strongest": 13, "kinetic_energy_and_motion": "O 84%; stretches Hf–O"}, {"frequency_cm-1": 420, "symmetry": "A′", "area_percent_of_strongest": 25, "kinetic_energy_and_motion": "O 82%, N 15%; stretches Hf–O"}, {"frequency_cm-1": 452, "symmetry": "A″", "area_percent_of_strongest": 2, "kinetic_energy_and_motion": "O 69%, N 24%; stretches Hf–O"}, {"frequency_cm-1": 456, "symmetry": "A′", "area_percent_of_strongest": 4, "kinetic_energy_and_motion": "O 84%; stretches Hf–O"}, {"frequency_cm-1": 477, "symmetry": "A′", "area_percent_of_strongest": 32, "kinetic_energy_and_motion": "O 56%, N 41%; stretches Hf–O"}, {"frequency_cm-1": 487, "symmetry": "A′", "area_percent_of_strongest": 12, "kinetic_energy_and_motion": "O 56%, N 40%; stretches Hf–O"}, {"frequency_cm-1": 499, "symmetry": "A″", "area_percent_of_strongest": 12, "kinetic_energy_and_motion": "O 75%, N 21%; stretches Hf–O"}, {"frequency_cm-1": 522, "symmetry": "A′", "area_percent_of_strongest": 16, "kinetic_energy_and_motion": "N 55%, O 42%; stretches Hf–O and Hf–N"}, {"frequency_cm-1": 535, "symmetry": "A′", "area_percent_of_strongest": 55, "kinetic_energy_and_motion": "O 50%, N 48%; stretches Hf–O and Hf–N"}, {"frequency_cm-1": 548, "symmetry": "A″", "area_percent_of_strongest": 18, "kinetic_energy_and_motion": "N 63%, O 33%; stretches Hf–N"}, {"frequency_cm-1": 553, "symmetry": "A′", "area_percent_of_strongest": 52, "kinetic_energy_and_motion": "N 65%, O 33%; stretches Hf–N"}, {"frequency_cm-1": 556, "symmetry": "A′", "area_percent_of_strongest": 13, "kinetic_energy_and_motion": "N 72%, O 27%; stretches Hf–N"}, {"frequency_cm-1": 584, "symmetry": "A′", "area_percent_of_strongest": 22, "kinetic_energy_and_motion": "N 82%, O 17%; stretches Hf–N"}, {"frequency_cm-1": 615, "symmetry": "A″", "area_percent_of_strongest": 7, "kinetic_energy_and_motion": "O 59%, N 39%; stretches Hf–O and Hf–N"}, {"frequency_cm-1": 631, "symmetry": "A″", "area_percent_of_strongest": 49, "kinetic_energy_and_motion": "N 62%, O 37%; stretches Hf–N and Hf–O"}, {"frequency_cm-1": 657, "symmetry": "A′", "area_percent_of_strongest": 4, "kinetic_energy_and_motion": "N 49%, O 48%; stretches Hf–O and Hf–N"}, {"frequency_cm-1": 681, "symmetry": "A″", "area_percent_of_strongest": 100, "kinetic_energy_and_motion": "N 81%, O 18%; stretches Hf–N"}, {"frequency_cm-1": 687, "symmetry": "A′", "area_percent_of_strongest": 25, "kinetic_energy_and_motion": "N 69%, O 29%; stretches Hf–N and Hf–O"}, {"frequency_cm-1": 729, "symmetry": "A′", "area_percent_of_strongest": 4, "kinetic_energy_and_motion": "O 77%, N 21%; stretches Hf–O"}, {"frequency_cm-1": 741, "symmetry": "A′", "area_percent_of_strongest": 2, "kinetic_energy_and_motion": "O 61%, N 38%; stretches Hf–O"}, {"frequency_cm-1": 822, "symmetry": "A′", "area_percent_of_strongest": 5, "kinetic_energy_and_motion": "N 85%; stretches Hf–N"}], "optical_modes_by_where_symmetry_allows_them": {"Raman and infrared": "30A′ + 15A″"}, "mean_electronic_permittivity": 5.02}, "ground_state": {"method": "r²SCAN", "program": "dft", "energy_above_hull_meV_per_atom": 58, "magnetic_order": "none"}, "notes_on_the_results": {"notes": ["The line at 144 cm⁻¹ is 90% as strong as the strongest, so a small error could make them change places.", "In the vibration at 681 cm⁻¹, with the largest move of an atom taken as 0.1 Å, the first-order changes of length include −0.05 to +0.05 Å for Hf–O (2.02 to 2.42 Å long, and changing most at 2.09) and −0.10 to +0.10 Å for Hf–N (2.03 to 2.22 Å long, and changing most at 2.09).", "For the three strongest lines, the sites with at least 15% of the kinetic energy are: N2 (54%) and N3 (23%) in the A″ line at 681 cm⁻¹; Hf5 (36%) and Hf2 (23%) in the A″ line at 144 cm⁻¹; N2 (26%), O4 (20%) and N3 (15%) in the A′ line at 535 cm⁻¹. An element's sites are numbered in the structure's order.", "Polar modes are given at their transverse frequencies, with only the Raman area that is scattered within about 15 cm⁻¹ of those. Their longitudinal and oblique waves scatter at other frequencies, up to 865 cm⁻¹, and are left out of the lines, the total and the shares.", "The remaining notes are on the crystal's structure and ground state.", "The crystal lies 58 meV per atom above another structure of this formula, one from our own calculations in space group Cmc2_1."]}, "run_times": {"this_property": ["r²SCAN DFPT Γ-point phonons, permittivity and Born charges with their ground state (16 atoms, 48 k-points, further k-points of its own for the field's response): 94 s on 16 vCPUs (Intel Xeon).", "r²SCAN DFPT Raman tensors and χ⁽²⁾ with their ground state (16 atoms, 32 k-points, 147-point k-mesh for the density and further k-points of its own for the field's response): 3.4 min on 16 vCPUs (Intel Xeon).", "Together these used 79 vCPU-minutes."]}}